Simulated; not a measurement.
{"formula": "Pd4GeSi3", "space_group": "Pm", "property": "electric field gradients and quadrupole couplings", "method": {"name": "r²SCAN", "program": "our DFT code", "known_error": "In our tests on 74 crystals, 83 quadrupole couplings of various elements lay typically 10% from the measured ones, and within 25% four times in five, though small ones can be far off."}, "notes": ["The gradients are for atoms at rest. Vzz is the tensor's principal value of largest size. A coupling is the size of eQVzz/h, for the isotope's tabulated quadrupole moment Q (Stone, IAEA, INDC(NDS)-0833, 2021). A site's number counts its element's sites in the structure's order."], "caution": "Some of these results are doubtful; see the notes after them.", "values": {"sites": {"Pd1": {"Vzz_1e21_V_per_m2": 2.72, "asymmetry": 0.43, "isotope": "105Pd", "quadrupole_coupling_size_MHz": 43.5, "highest_NQR_line_MHz": 12.6}, "Pd2": {"Vzz_1e21_V_per_m2": 2.84, "asymmetry": 0.68, "isotope": "105Pd", "quadrupole_coupling_size_MHz": 45.3, "highest_NQR_line_MHz": 12.6}, "Pd3": {"Vzz_1e21_V_per_m2": 2.45, "asymmetry": 0.73, "isotope": "105Pd", "quadrupole_coupling_size_MHz": 39.1, "highest_NQR_line_MHz": 10.8}, "Pd4": {"Vzz_1e21_V_per_m2": 3.53, "asymmetry": 0.23, "isotope": "105Pd", "quadrupole_coupling_size_MHz": 56.4, "highest_NQR_line_MHz": 16.7}, "Ge": {"Vzz_1e21_V_per_m2": -5.94, "asymmetry": 0.18, "Vzz_axis": "towards a neighbouring Pd", "isotope": "73Ge", "quadrupole_coupling_size_MHz": 28.2, "highest_NQR_line_MHz": 4.68}, "Si1": {"Vzz_1e21_V_per_m2": -2.28, "asymmetry": 0.26}, "Si2": {"Vzz_1e21_V_per_m2": -2.55, "asymmetry": 0.42}, "Si3": {"Vzz_1e21_V_per_m2": -2.63, "asymmetry": 0.19}}}, "structure": {"cell": {"a": 5.63, "b": 3.477, "c": 6.175, "beta": 90.06}, "sites": [["Pd", "1a", 0, 0, 0], ["Pd", "1a", 0.4939, 0, 0.8867], ["Pd", "1b", 0.0093, 0.5, 0.3717], ["Pd", "1b", 0.4959, 0.5, 0.4936], ["Ge", "1a", 0.8231, 0, 0.6137], ["Si", "1a", 0.3223, 0, 0.2614], ["Si", "1b", 0.1808, 0.5, 0.7642], ["Si", "1b", 0.6801, 0.5, 0.1167]], "relaxed_in": "r²SCAN", "starting_structure": "a calculated one from the Open Quantum Materials Database"}, "ground_state": {"method": "r²SCAN", "program": "our DFT code", "energy_above_hull_meV_per_atom": 30, "magnetic_order": "none"}, "notes_on_the_results": {"notes": ["By Löwdin's projections, Ge's p orbital along the axis of Vzz holds 0.99 electrons, and the two across it 0.89 each on average. These counts move charge from anions to cations, so they compare only between sites with like neighbours, and to about 0.03 electron. In our tests an imbalance of under 0.2 electron followed the gradient poorly.", "The gradient at Pd1, Pd2, Pd3 and Pd4 is what is left of large parts that cancel. In our repeats of gradients over 0.3 × 10²¹ V/m² that passed our other checks, our DFT code's and VASP's sizes differed by over a quarter at 3 of 36 sites of Pd and 12 of 55 of Pt.", "At Pd1, Pd2, Pd3, Pd4, Si1, Si2 and Si3, a coarser mesh of k-points may change the gradient by up to a quarter, or by 0.04 × 10²¹ V/m² where it is small."]}, "run_times": {"this_property": ["Our DFT code, r²SCAN single point with electric field gradients, 2 runs (8 atoms): 23 s (1,456 k-points) and 60 s (3,300 k-points) on 16 vCPUs (AMD EPYC).", "Our DFT code, r²SCAN single point (8 atoms, 672 k-points): 21 s on 16 vCPUs (AMD EPYC).", "Together these used 28 vCPU-minutes."]}}